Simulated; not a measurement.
{"property": "capture of carriers at a defect's level", "host": "wurtzite GaN", "formula": "GaN", "space_group": "P6_3mc", "defect": "Ru on a site of Ga", "symbol": "Ru_Ga", "level": "(+2/+1)", "series": ["Capture at the levels of Ru_Ga in wurtzite GaN", "Capture at the (+2/+1) level of Ru_Ga in wurtzite GaN, alone and with a neighbouring defect", "Capture at the (+2/+1) level of defects on a site of Ga in wurtzite GaN", "Capture at the (+2/+1) level of Ru on a cation's site, in several hosts"], "method": "Every value is calculated by DFT, and not measured, in our plane-wave PAW DFT code. Each is under its method's name: the screened hybrid HSE06; DD-r²SCAN, which is r²SCAN with a share of 1/ε∞ = 0.184 of unscreened exact exchange; the middle-range hybrid HISS; or plain r²SCAN, whose gap is too narrow. The cell has 156 sites, on r²SCAN's lattice, with one mean-value k-point and smooth cutoffs centred on 480 eV (HSE06 and HISS) and 510 eV (DD-r²SCAN and r²SCAN). Each charge's start came from a search of many sites, shapes and spins in r²SCAN and HSE06. HSE06 relaxed those starts. To find two states that a downhill path joins, one charge's structure is then given the other charge and relaxed. Each method relaxed both states at those spins, and followed each along the line through the minima, with closed shells kept unpolarised. Lower electronic states were searched for at both minima's structures, and not at the other points. The points take a looser SCF tolerance than the default, which moved a test's energy by under 0.2 meV. Where the carrier leaves its orbital on the defect, the difference of the two curves is extended as a straight line. Levels have Kumagai and Oba's correction (Phys. Rev. B 89, 195205), and count from that method's own band edges. The ions beyond the cell are added, as a second vibration that a point charge displaces, to the relaxation energies, Huang–Rhys factors, light, barriers and cross-sections. Cross-sections follow Alkauskas, Yan and Van de Walle (Phys. Rev. B 90, 075202), on each method's anharmonic curves. All take HSE06's electron–phonon coupling with the bands within 26 meV of the edge, uncorrected for the cell's charge, and a point charge's Sommerfeld factor at HSE06's harmonic mean mass. That analysis is by our own code. There is no spin–orbit coupling, dispersion term, vibrational entropy or narrowing of the gap by vibrations.", "lab_check": {"result": "This kind missed most of the marks that were set before it was compared with measurements. Only its levels passed. The figures are HSE06's, mostly for Si, Ge and GaN, and no gate oxide or silicon nitride was checked.", "levels": "Passed in HSE06 and DD-r²SCAN, and missed in the other two. 55 of 57 were found, and missed by 0.13 eV on average (10% of the gap), and by up to 0.67. DD-r²SCAN's missed by 0.13, HISS's by 0.18 and r²SCAN's by 0.28. Differences within a host missed by 0.14 eV, which is 90% of their mean size, though those over 0.2 eV had the right sign in 93% of pairs. The only three in oxides (Ga₂O₃ and ZnO) were all about 0.4 eV too shallow (34 to 71% of their depth). HSE06's gaps of GaN and AlN are 8% too narrow, and the other hybrids' 5 to 16% too wide. Oxides' gaps may be further off.", "relaxation_energies": "Missed. 20 were too large by 0.17 eV on average (53% of the measured mean), as an offset and not a factor, and the other hybrids' were larger still. In GaN about 0.07 eV of that comes from how the measured ones are defined. Changes within a host were good to 28%, and those over 0.1 eV had the right sign in 96% of pairs. Ten phonon energies were 37% too low, largely as they leave out the ions beyond the cell.", "light": "Missed. All 16 energies were too low, by 0.45 eV on average (17%; DD-r²SCAN's missed by 12% and HISS's by 11%) and by up to 1.3 in ZnO, though changes over 0.2 eV within a host all had the right sign. Ten widths in GaN were within 11% on average, but their order was unreliable.", "cross_sections": "Missed badly. 30 of 44 got a value. The 16 that release under three times their relaxation energy were off by a median factor of 10, and by up to 10⁵. The other 14 were off by a median factor of about 6,000, and by up to 10¹⁰ or more, nearly all too low, as were all 7 at attractive centres.", "barriers": "Missed. The cross-sections' own had a value for only 11, which missed by 0.02 eV on average, or as much as their size. Of the 16 classical barriers on the curves, 8 were under 0.1 eV, and the rest were 0.12 to 2.3 eV. So a high barrier or a small cross-section here doesn't show that the real capture is slow."}, "known_error": "A random sample, of 69 levels of 25 defects, was repeated in HSE06 in a cell about twice as large, at one k-point. In gaps over 2 eV the levels moved by 0.3% of the gap on average, the relaxation energies by 1.5% of their mean and the barriers by 5% of theirs. In narrower gaps those were 1.3%, 7% and 27%, the last mostly in a few cases. Cross-sections typically moved under twofold, but at worst by over 10⁵ (in Ge). By the later, fuller set of those repeats, about one in nine distances between the minima, and one in seven Huang–Rhys factors, moved by 10% or more. Searching 26 crossings in all coordinates changed their barriers by about 20% of their mean, and lowered 5 by over 0.1 eV. In a small cell, VASP's HSE06 repeated 172 sums of the two relaxation energies to 0.3% of their mean in the wider gaps, and to 0.5% in the narrower. In one more it ended in another electronic state, and was 55% higher. A barrier that rests on an extended curve is rough. Searching 47 defects again, with three times the random moves, found a state that was over 0.1 eV lower at 5 of their 154 stable charges (3%), all in oxides.", "definitions": "Q is the mass-weighted distance along the straight line from the higher charge's minimum (x = 0) to the lower's (x = 1). A charge's relaxation energy is its energy at the other's structure above its own minimum. Its phonon energy is from the cell's curvature along Q about that minimum, and its Huang–Rhys factor counts the phonons in its relaxation. A barrier on the curves is the least classical energy at which the two states meet, with the carrier at its band's edge. Tunnelling or a crossing off the line can make a real activation energy far lower, and a repulsive centre's field adds to it. Marcus's is (released − λ)²/4λ, for the mean relaxation energy λ, where the two are within twofold. A capture is inverted if it releases more than the final charge's relaxation energy. Light's energies are vertical ones, between the level and that band's edge. They're given where they lie in the gap and both charges keep the carrier on the defect, and don't show that it glows. A width is at half height, for a Gaussian. It takes one vibration along the line for all those in the cell, and so is narrower than they would give wherever soft and stiff ones both take part. A cross-section is for direct capture by many phonons alone, into one final structure, and is the coefficient over √(3kT/m), with the density-of-states mass. It leaves out capture through excited or hydrogen-like states, other vibrations, Auger capture and light, so a real one can be far larger. The carrier is taken to be in its band, though many oxides trap holes by themselves. A host's atom between the sites, with an empty site beside it, has sometimes just swung aside by about 1 Å, with its bonds whole. A small v is a vacancy.", "band_gap_eV": {"HSE06": 3.21, "DD-r²SCAN": 3.69, "HISS": 4.06, "r²SCAN": 2.36}, "level_above_valence_band_eV": {"HSE06": 0.47, "DD-r²SCAN": 0.71, "HISS": 0.6, "r²SCAN": 0.18}, "distance_between_the_minima_u½Å": {"HSE06": 1.05, "DD-r²SCAN": 1.06, "HISS": 1.11, "r²SCAN": 0.98}, "longest_move_of_an_atom_Å": {"HSE06": 0.06, "DD-r²SCAN": 0.06, "HISS": 0.06, "r²SCAN": 0.05}, "part_of_each_relaxation_energy_from_ions_beyond_the_cell_eV": 0.14, "states": [{"charge": 2, "net_spin_μB": 1, "structure_in_HSE06": "One Ru lies on a 4-fold site of Ga, with 4 N at 1.88 to 1.93 Å.", "relaxation_energy_eV": {"HSE06": 0.47, "DD-r²SCAN": 0.47, "HISS": 0.53, "r²SCAN": 0.4}, "phonon_energy_meV": {"HSE06": 50, "DD-r²SCAN": 50, "HISS": 52, "r²SCAN": 47}, "Huang_Rhys_factor": {"HSE06": 8.1, "DD-r²SCAN": 8.2, "HISS": 9.1, "r²SCAN": 6.9}}, {"charge": 1, "net_spin_μB": 0, "structure_in_HSE06": "One Ru lies on a 4-fold site of Ga, with 4 N at 1.94 to 1.99 Å.", "relaxation_energy_eV": {"HSE06": 0.48, "DD-r²SCAN": 0.49, "HISS": 0.55, "r²SCAN": 0.42}, "phonon_energy_meV": {"HSE06": 51, "DD-r²SCAN": 51, "HISS": 53, "r²SCAN": 49}, "Huang_Rhys_factor": {"HSE06": 8.2, "DD-r²SCAN": 8.4, "HISS": 9.3, "r²SCAN": 7.2}}], "electron_capture": {"reaction": "Ru_Ga(+2) + e⁻ → Ru_Ga(+1)", "centre": "attractive", "energy_released_eV": {"HSE06": 2.74, "DD-r²SCAN": 2.98, "HISS": 3.46, "r²SCAN": 2.18}, "barrier_on_the_curves_eV": {"HSE06": "over 2.5", "DD-r²SCAN": "over 2.5", "HISS": "over 2.5"}, "Marcus's_barrier_eV": {"HSE06": "over 2.5", "DD-r²SCAN": "over 2.5", "HISS": "over 2.5", "r²SCAN": 1.92}, "emitted_light_eV": {"HSE06": 2.26, "DD-r²SCAN": 2.49, "HISS": 2.91, "r²SCAN": 1.76}, "its_width_at_0_K_eV": {"HSE06": 0.41, "DD-r²SCAN": 0.42, "HISS": 0.44, "r²SCAN": 0.39}, "absorbed_light_that_frees_the_carrier_eV": {"HSE06": 3.21, "DD-r²SCAN": 3.45, "HISS": 3.99}, "doubts_on_the_cross_section": "In HSE06 the capture releases over three times its relaxation energy, where one vibration gives far too little, and other routes usually take over. The coupling along the line is very weak, as it is where symmetry forbids it, so other vibrations, or a band just past the edge, may carry the capture. The coupling is that of one of several orbitals of nearly the same energy, so the carrier's own may differ. An attractive centre often captures much faster through its hydrogen-like states.", "direct_multiphonon_cross_section_at_300_K_cm²": {"HSE06": "under 1e-24", "DD-r²SCAN": "under 1e-24", "HISS": "under 1e-24", "r²SCAN": "under 1e-24"}, "in_HSE06": {"coupling_eV_per_u½Å": 0.0015, "coupling_taken_at": "Ru_Ga(+1)", "Sommerfeld_factor_at_300_K": 15.0}}, "hole_capture": {"reaction": "Ru_Ga(+1) + h⁺ → Ru_Ga(+2)", "centre": "repulsive", "energy_released_eV": {"HSE06": 0.47, "DD-r²SCAN": 0.71, "HISS": 0.6, "r²SCAN": 0.18}, "barrier_rests_on_an_extended_curve_in": "HISS", "barrier_on_the_curves_eV": {"HSE06": 0.0, "DD-r²SCAN": 0.03, "HISS": 0.0, "r²SCAN": 0.03}, "Marcus's_barrier_eV": {"HSE06": 0.0, "DD-r²SCAN": 0.03, "HISS": 0.0, "r²SCAN": 0.03}, "emitted_light_eV": {"DD-r²SCAN": 0.24, "HISS": 0.07}, "absorbed_light_that_frees_the_carrier_eV": {"HSE06": 0.96, "DD-r²SCAN": 1.2, "HISS": 1.15, "r²SCAN": 0.6}, "doubts_on_the_cross_section": "The coupling along the line is very weak, as it is where symmetry forbids it, so other vibrations, or a band just past the edge, may carry the capture.", "direct_multiphonon_cross_section_at_300_K_cm²": {"HSE06": 7.8e-20, "DD-r²SCAN": 4.7e-20, "HISS": 8.2e-20, "r²SCAN": 2.3e-20}, "its_range_among_the_hybrids_in_decades": 0.2, "in_HSE06": {"coupling_eV_per_u½Å": 0.0018, "coupling_taken_at": "Ru_Ga(+2)", "Sommerfeld_factor_at_300_K": 0.0056, "coefficient_at_300_K_cm³_per_s": 7.9e-13, "cross_section_cm²": {"150 K": 1.8e-20, "450 K": 1.4e-19}, "its_activation_energy_near_300_K_eV": 0.04}}, "agreement_between_methods": {"the_level_lies": {"in the gap's lower half": "HSE06, DD-r²SCAN, HISS and r²SCAN"}, "the_lower_barrier_on_the_curves_is": {"the hole's": "HSE06, DD-r²SCAN, HISS and r²SCAN"}, "the_electron's_capture_is": {"inverted": "HSE06, DD-r²SCAN, HISS and r²SCAN"}, "the_hole's_capture_is": {"inverted": "HSE06, DD-r²SCAN and HISS", "not inverted": "r²SCAN"}, "range_of_λ_among_the_hybrids_as_percent_of_its_mean": 13}, "atoms_in_HSE06": {"orbital_that_takes_the_carrier": "By Löwdin's projections at x = 0.5 and one k-point, which can make like atoms differ, it has 59% on Ru1 (mostly d), 6% on N1 (mostly p) and 6% on N4 (mostly p), and 2% on the half of the atoms that is furthest from the defect.", "bonds_and_near_distances_that_change_most_Å_from_+2_to_+1": ["Ga1–N1 2.069 → 1.992", "N2–Ga2 2.045 → 1.984", "Ga3–N3 2.045 → 1.984", "N4–Ru1 1.927 → 1.986", "N1–Ru1 1.877 → 1.936", "N4–Ga4 2.032 → 1.976"], "columns": "atom | place at x = 0, in Å from the defect's middle | move to x = 1, in Å | moments at x = 0 and 1, in μB | Bader charges likewise", "nearest_atoms": ["Ru1 | 0.00 0.00 0.00 | 0.00 -0.02 -0.01 | 0.63 0.00 | 1.51 1.33", "N1 | 0.01 1.80 -0.54 | 0.00 0.03 -0.04 | 0.06 0.00 | -1.40 -1.47", "N2 | -1.54 -0.94 -0.58 | -0.06 -0.01 -0.01 | 0.05 0.00 | -1.41 -1.47", "N3 | 1.55 -0.93 -0.58 | 0.06 -0.01 -0.01 | 0.04 0.00 | -1.41 -1.47", "N4 | 0.00 -0.02 1.93 | 0.00 0.00 0.05 | 0.05 0.00 | -1.42 -1.49", "Ga2 | -3.23 0.01 0.08 | 0.02 -0.01 -0.01 | 0.01 0.00 | 1.69 1.68", "Ga3 | 3.24 0.01 0.08 | -0.01 -0.01 0.00 | 0.01 0.00 | 1.69 1.68", "Ga4 | 0.00 1.88 2.66 | 0.00 -0.04 -0.01 | 0.01 0.00 | 1.69 1.69"]}, "curves_in_HSE06": {"columns": "x | Q in u½Å | the cell's energy in eV above its own minimum, of Ru_Ga(+2) | of Ru_Ga(+1). Brackets mark a point that the curve leaves out, as one charge's electrons are changing their state there or before it, and a dash one that wasn't obtained.", "points": ["-2.76 | -2.89 | 2.606 | 4.759", "-2.04 | -2.13 | 1.405 | 3.112", "-1.34 | -1.41 | 0.604 | 1.857", "-0.65 | -0.69 | 0.142 | 0.929", "0.00 | 0.00 | 0.000 | 0.341", "0.25 | 0.26 | 0.020 | 0.192", "0.50 | 0.52 | 0.082 | 0.085", "0.75 | 0.79 | 0.183 | 0.021", "1.00 | 1.05 | 0.324 | 0.000", "1.64 | 1.72 | (0.824) | 0.141", "2.32 | 2.43 | – | 0.602", "3.01 | 3.15 | – | 1.403", "3.72 | 3.90 | – | 2.604"]}, "host_crystal": {"primitive_cell_Å": ["3.1839 0.0000 0.0000", "-1.5920 2.7574 0.0000", "0.0000 0.0000 5.1846"], "supercell_matrix": [[3, -1, 1], [-2, -3, 2], [1, -2, -2]], "nearest_image_Å": 12.6, "means_over_directions_in_r²SCAN": {"optical_permittivity": 5.43, "static_permittivity": 9.95, "mean_longitudinal_optical_phonon_meV": 91}, "masses_of_one_band_and_valley_in_HSE06": {"electron": {"density_of_states": 0.2, "harmonic_mean": 0.2}, "hole": {"density_of_states": 1.4, "harmonic_mean": 0.51}}}, "run_times": ["HSE06 relaxation and search for lower electronic states in our DFT code (156 atoms): 39 s on one H100.", "HSE06 relaxation and search for lower electronic states in our DFT code, 2 runs (156 atoms): 30 to 32 s each on one H200.", "HSE06 in our DFT code: both charges' relaxations, the points of both curves, and the searches for lower electronic states (156 atoms): 248 s on one H200.", "HSE06 relaxation of the perfect supercell, and band edges in the primitive cell, in our DFT code (156 atoms): 19 s on one H200.", "HSE06 electron–phonon couplings with the band edges in our DFT code (156 atoms): 124 s on one H200.", "DD-r²SCAN in our DFT code: both charges' relaxations, the points of both curves, and the searches for lower electronic states (156 atoms): 292 s on one H200.", "DD-r²SCAN relaxation of the perfect supercell, and band edges in the primitive cell, in our DFT code (156 atoms): 17 s on one H200.", "HISS in our DFT code: both charges' relaxations, the points of both curves, and the searches for lower electronic states (156 atoms): 285 s on one H200.", "HISS relaxation of the perfect supercell, and band edges in the primitive cell, in our DFT code (156 atoms): 28 s on one H200.", "r²SCAN in our DFT code: both charges' relaxations, the points of both curves, and the searches for lower electronic states (156 atoms): 845 s on 32 vCPUs (Intel Xeon).", "r²SCAN relaxation of the perfect supercell, and band edges in the primitive cell, in our DFT code (156 atoms): 12 s on one H200."]}